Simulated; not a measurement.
{"formula": "AgSbSeS", "space_group": "P4/mmm", "property": "Mössbauer parameters", "of": {"nucleus": "121Sb"}, "method": {"name": "r²SCAN", "program": "dft", "known_error": "In our tests its isomer shifts missed 16 measured ones by 0.5 mm/s on average, and its quadrupole couplings missed 83 measured ones of various elements, three of them Sb's, by 10% in the median."}, "notes": ["The parameters are for atoms at rest. Velocities are for the γ ray of 37.13 keV. The coupling is eQVzz, for the ground level's tabulated quadrupole moment Q of −543 mb (Stone, IAEA, INDC(NDS)-0833, 2021).", "The isomer shift is against InSb, from the density at the nucleus by a straight line that is fitted to the measured shifts of 16 sites. In our tests that line put InSb itself at +0.47 mm/s, and not at zero. How well it ranks similar crystals hasn't been tested.", "Spin–orbit coupling is left out, which can move the gradients at and beside Sb. In our tests it moved some heavy elements' by next to nothing, and Bi's in Bi₂Se₃ by over half.", "The remaining notes are on the crystal's structure and ground state.", "r²SCAN puts Cu's and Ag's filled d levels too high, so such a compound's gap is typically 0.6 to 1.1 eV too narrow, and can close."], "values": {"sites": {"Sb": {"isomer_shift_mm_per_s": -6.08, "quadrupole_coupling_mm_per_s": 3.23, "Vzz_1e21_V_per_m2": -7.37, "asymmetry": 0, "Vzz_axis": "along c (towards a neighbouring Se)"}}}, "structure": {"cell": {"a": 3.943, "c": 5.699}, "sites": [["Ag", "1a", 0, 0, 0], ["Sb", "1d", 0.5, 0.5, 0.5], ["Se", "1c", 0.5, 0.5, 0], ["S", "1b", 0, 0, 0.5]], "relaxed_in": "r²SCAN", "starting_structure": "a calculated one from the Alexandria database"}, "ground_state": {"method": "r²SCAN", "program": "dft", "energy_above_hull_meV_per_atom": 116, "magnetic_order": "none"}, "notes_on_the_results": {"notes": ["By Löwdin's projections, Sb's valence shell holds 1.87 s and 2.50 p electrons, of which the p orbital along the axis of Vzz holds 0.87 electrons, and the two across it 0.81 each on average. These counts move charge from anions to cations, so they compare only between sites with like neighbours, and to about 0.03 electron. In our tests an imbalance of under 0.2 electron followed the gradient poorly. In a few test crystals an s electron was worth about −19 mm/s of shift, and a p electron +1."]}, "run_times": {"this_property": ["r²SCAN single point with electric field gradients (4 atoms, 10,976 k-points): 24 s on 16 vCPUs (Intel Xeon).", "r²SCAN single point with electric field gradients (4 atoms, 4,500 k-points): 35 s on 4 vCPUs (Intel Xeon).", "r²SCAN single point (4 atoms, 2,304 k-points): 32 s on 4 vCPUs (Intel Xeon).", "Together these used 11 vCPU-minutes."]}}